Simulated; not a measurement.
{"formula": "FeCoRh4", "space_group": "P4/mmm", "property": "magnetic ground state among collinear orders", "method": {"name": "r²SCAN", "program": "dft", "known_error": "On metals of V to Ni other than oxides and halides in our tests, it told rightly whether a magnet has a net moment or is an antiferromagnet in 82 of 96, made strong magnets' net moments 14% too large on average, and gave moments to 13 of 22 that have no magnetic order. Its competing phases and elements may have used any of our builds. Put on one zero, their energies agreed within 0.13 meV per atom in nine of ten, but about one magnetic run in fifty ended in another state."}, "notes": ["The moments are spins alone, and a site's is that within a sphere whose radius is about 0.4 of its atom's shortest bond.", "A label such as Rh1 counts that element's sites, in the structure's order.", "r²SCAN puts the magnetic metals Cr, Fe and Co too low in energy beside many of their compounds, so one that has been made can seem unstable, most of all where that element is among its competing phases.", "Plain r²SCAN's moments in the antiferromagnetic metals that we tested were about right where the measured ones are large, but 1 to 2 μB too high where those are about 2 μB or less. Plain r²SCAN also gives moments, small or large, to many metals that have no magnetic order."], "caution": "Some of these results are doubtful; see the notes after them.", "structure": {"cell": {"a": 2.701, "c": 10.809}, "sites": [["Fe", "1a", 0, 0, 0], ["Co", "1d", 0.5, 0.5, 0.5], ["Rh", "2g", 0, 0, 0.3406], ["Rh", "2h", 0.5, 0.5, 0.1608]], "relaxed_in": "r²SCAN", "starting_structure": "a calculated one from the Alexandria database"}, "values": {"magnetic_order": "antiferromagnetic", "kind_of_order_is_decided_in_this_method": true, "net_moment_μB_per_formula_unit": 0.0, "site_moments_μB": {"Fe": [3.16, -3.16], "Co": [2.21, -2.21], "Rh1": [0.7, -0.7, 0.54, -0.54], "Rh2": [0.07, -0.07]}, "list_of_orders": [{"order": "the ground state's order (spins opposed in all of the Fe–Fe pairs at 2.70 Å, none of the Co–Co pairs at 2.70 Å and half of the Co–Fe pairs at 5.76 Å)", "energy_meV_per_magnetic_atom": -65}, {"order": "Co opposed to Fe (spins opposed in none of the Fe–Fe pairs at 2.70 Å, none of the Co–Co pairs at 2.70 Å and all of the Co–Fe pairs at 5.76 Å)", "energy_meV_per_magnetic_atom": -56}, {"order": "spins opposed in none of the Fe–Fe pairs at 2.70 Å, none of the Co–Co pairs at 2.70 Å and half of the Co–Fe pairs at 5.76 Å", "energy_meV_per_magnetic_atom": -33}, {"order": "parallel spins", "energy_meV_per_magnetic_atom": 0}]}, "ground_state": {"method": "r²SCAN", "program": "dft", "energy_above_hull_meV_per_atom": 74}, "notes_on_the_results": {"notes": ["By their coarse meshes of k-points, the list's energies can be several meV off.", "Spins are opposed in all of the Fe–Fe pairs at 2.70 Å and in none of the Co–Co pairs at 3.82 Å.", "This is the lowest state found from nine collinear starts. The list's distances and energies, per Fe or Co atom, are from rougher runs with fewer k-points, on the structure relaxed from parallel spins. With the two compared states relaxed and with the full k-points, this state lies 63 meV per Fe or Co atom below parallel spins. The list leaves out further states, from +4.5 up.", "The ground state leaves out spin–orbit coupling, which is strong on Rh, and can change or remove the moments, and with them the order and any gap."]}}